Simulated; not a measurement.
{"formula": "La2RhPt7Ge", "space_group": "Amm2", "property": "Bader charges", "method": {"name": "r²SCAN, with Bader's analysis of the density", "program": "our DFT code", "known_error": "In our tests on over 100 crystals, our DFT code's and VASP's mean charges of an element differed by 0.01 e in the median, and by about 0.3 e at most, in perchlorates, where our DFT code's match a calculation with all the electrons."}, "notes": ["Sites are numbered by element in the order of the structure's list, and are given only where an element's atoms differ by 0.05 e or more.", "A Bader charge is not an oxidation state: in a salt it's usually smaller, and in an alloy it also counts how the atoms share the space.", "Our own script averages the atoms' charges, and gives any maximum of the density on a bond between two like atoms of a non-metal or metalloid to those atoms.", "Electrons between the atoms, as in an electride, count as an atom's unless the density has a maximum there.", "The values leave out spin–orbit coupling."], "structure": {"cell": {"a": 4.28, "b": 17.793, "c": 5.462}, "sites": [["La", "4d", 0, 0.1219, 0], ["Rh", "2a", 0, 0, 0.4983], ["Pt", "2b", 0.5, 0, 0.1609], ["Pt", "4d", 0, 0.2022, 0.4969], ["Pt", "4e", 0.5, 0.1136, 0.4954], ["Pt", "4e", 0.5, 0.2503, 0.7442], ["Ge", "2b", 0.5, 0, 0.7304]], "relaxed_in": "r²SCAN", "starting_structure": "a calculated one, made by putting other elements into a structure from the Materials Project or the Crystallography Open Database and relaxing it with the learned potential PET-OMat"}, "values": {"mean_charges_e": {"La": 1.77, "Rh": -0.3, "Pt": -0.53, "Ge": 0.46}, "charges_of_unlike_sites_e": {"Pt1": -0.97, "Pt2": -0.44, "Pt3": -0.55, "Pt4": -0.38}, "mean_basin_volumes_Å3": {"La": 20.1, "Rh": 18.7, "Pt": 19.3, "Ge": 13.8}}, "ground_state": {"method": "r²SCAN", "program": "our DFT code", "energy_above_hull_meV_per_atom": 8, "magnetic_order": "none"}, "run_times": {"this_property": ["Our DFT code, r²SCAN single point with Bader charges (11 atoms, 432 k-points): 63 s on 4 vCPUs (AMD EPYC)."]}}